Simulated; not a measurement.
{"formula": "Ta2Nb6W", "space_group": "P-1", "property": "electric field gradients and quadrupole couplings", "method": {"name": "r²SCAN", "program": "dft", "known_error": "In our tests on 74 crystals, 83 quadrupole couplings of various elements lay typically 10% from the measured ones, and within 25% four times in five, though small ones can be far off."}, "notes": ["The gradients are for atoms at rest. Vzz is the tensor's principal value of largest size. A coupling is the size of eQVzz/h, for the isotope's tabulated quadrupole moment Q (Stone, IAEA, INDC(NDS)-0833, 2021). A site's number counts its element's sites in the structure's order.", "Spin–orbit coupling is left out, which can move the gradients at and beside Ta and W. In our tests it moved some heavy elements' by next to nothing, and Bi's in Bi₂Se₃ by over half.", "We haven't compared a gradient at W with measurement, so the known error doesn't cover it."], "caution": "Some of these results are doubtful; see the notes after them.", "structure": {"cell": {"a": 2.85, "b": 7.148, "c": 8.06, "alpha": 79.01, "beta": 90.07, "gamma": 82.2}, "sites": [["Ta", "2i", 0.1212, 0.6663, 0.555], ["Nb", "2i", 0.225, 0.3301, 0.1099], ["Nb", "2i", 0.3446, 0.9987, 0.6701], ["Nb", "2i", 0.4373, 0.6723, 0.2196], ["W", "1a", 0, 0, 0]], "relaxed_in": "r²SCAN", "starting_structure": "a calculated one from the Alexandria database"}, "values": {"sites": {"Ta": {"Vzz_1e21_V_per_m2": 2.63, "asymmetry": 0.4, "isotope": "181Ta", "quadrupole_coupling_size_MHz": 201, "highest_NQR_line_MHz": 42.4}, "Nb1": {"Vzz_1e21_V_per_m2": -2.57, "asymmetry": 0.34, "Vzz_axis": "at 82° to its shortest bond (to Nb)", "isotope": "93Nb", "quadrupole_coupling_size_MHz": 19.9, "highest_NQR_line_MHz": 3.29}, "Nb2": {"Vzz_1e21_V_per_m2": -1.86, "asymmetry": 0.07, "Vzz_axis": "along its bonds to Nb and W", "isotope": "93Nb", "quadrupole_coupling_size_MHz": 14.4, "highest_NQR_line_MHz": 2.39}, "Nb3": {"Vzz_1e21_V_per_m2": -2.67, "asymmetry": 0.3, "Vzz_axis": "along its bonds to Ta and W", "isotope": "93Nb", "quadrupole_coupling_size_MHz": 20.6, "highest_NQR_line_MHz": 3.41}, "W": {"Vzz_1e21_V_per_m2": -8.08, "asymmetry": 0.24}}}, "ground_state": {"method": "r²SCAN", "program": "dft", "energy_above_hull_meV_per_atom": 22, "magnetic_order": "none"}, "notes_on_the_results": {"notes": ["At Nb2, a coarser mesh of k-points changes the gradient by 6%.", "By Löwdin's projections, Nb1's d orbitals hold 4.36 electrons, and dxy + dx²−y² − (dxz + dyz)/2 − dz² is +0.03, with z along the axis of Vzz; Nb2's d orbitals hold 4.37 electrons, and dxy + dx²−y² − (dxz + dyz)/2 − dz² is +0.03, with z along the axis of Vzz; Nb3's d orbitals hold 4.38 electrons, and dxy + dx²−y² − (dxz + dyz)/2 − dz² is 0.00, with z along the axis of Vzz. These counts move charge from anions to cations, so they compare only between sites with like neighbours, and to about 0.03 electron. A positive imbalance makes Vzz more positive, but uneven p orbitals, which aren't counted, often outweigh it.", "At Ta and W, a coarser mesh of k-points may change the gradient by up to a quarter, or by 0.04 × 10²¹ V/m² where it is small."]}, "run_times": {"this_property": ["r²SCAN single point with electric field gradients, 2 runs (9 atoms): 26 s (1,232 k-points) and 48 s (2,720 k-points) on 16 vCPUs (AMD EPYC).", "r²SCAN single point (9 atoms, 600 k-points): 24 s on 16 vCPUs (AMD EPYC).", "Together these used 26 vCPU-minutes."]}}